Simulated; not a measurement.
{"formula": "Hf2RuIn", "space_group": "P4/mmm", "property": "relaxed structure and formation energy", "method": {"name": "r²SCAN", "program": "dft", "known_error": "On alloys and other crystals with few anions or none in our tests, it missed measured formation enthalpies by 0.05 eV per atom and volumes by 1.5% on average. Its competing phases and elements may have used any of our builds. Put on one zero, their energies agreed within 0.13 meV per atom in nine of ten, but about one magnetic run in fifty ended in another state."}, "notes": ["A learned potential took the relaxation's first steps, and DFT finished it. No distortion of lower symmetry was looked for, except any that an order of spins or orbitals brings, so the crystal may be unstable against one.", "The values with spin–orbit coupling rest on a further run, with no atom moved. All the others leave it out.", "The hull is built from a list of measured and predicted phases of these elements, in the same method. Most of those were relaxed by a learned potential and then loosely by DFT, which in a few left the potential's cell as it was.", "In our tests the cohesive energies of 22 transition metals missed by 0.4 eV per atom on average, and a compound carries its elements' errors in proportion.", "The states at the Fermi level are averaged over about 0.1 eV.", "The formation energy is relative to hcp Hf, hcp Ru and tetragonal In.", "Our list of phases has no other structure of this formula, so none was compared."], "values": {"formation_energy_eV_per_atom": -0.46, "energy_above_hull_meV_per_atom": 101, "cohesive_energy_eV_per_atom": 5.81, "band_gap_eV": 0.0, "states_at_fermi_level_per_eV_per_atom": 0.66, "unenhanced_sommerfeld_coefficient_mJ_per_K2_per_mol_of_atoms": 1.56, "density_g_per_cm3": 12.22, "volume_Å3_per_atom": 19.45, "magnetic_order": "none", "formation_energy_with_spin_orbit_eV_per_atom": -0.466, "band_gap_with_spin_orbit_eV": 0.0, "states_at_fermi_level_with_spin_orbit_per_eV_per_atom": 0.68, "dimensions_of_bonding": 3, "is_polar": false, "nearest_neighbours_Å": {"Hf–Ru": 2.77, "In–In": 3.14}, "neighbours": {"Hf": "4 Ru at 2.77 Å, 5 Hf (4 at 3.14 and 1 at 3.33 Å) and 4 In at 3.19 Å", "Ru": "8 Hf at 2.77 Å and 4 Ru at 3.14 Å [distorted cuboctahedron]", "In": "4 In at 3.14 Å and 8 Hf at 3.19 Å [cuboctahedron]"}, "shortest_distances_of_other_pairs_Å": {"Ru–In": 3.96}, "lowest_mixture_of_other_formulas": [{"formula": "HfIn", "space_group": "P4/mmm", "share_of_atoms": 0.5, "formation_energy_eV_per_atom": -0.257, "structure_is_by_analogy": true}, {"formula": "HfRu", "space_group": "Pm-3m", "share_of_atoms": 0.5, "formation_energy_eV_per_atom": -0.864, "structure_is_from": "the Materials Project"}], "energy_above_that_mixture_meV_per_atom": 101}, "structure": {"cell": {"a": 3.136, "c": 7.912}, "sites": [["Hf", "2g", 0, 0, 0.2103], ["Ru", "1c", 0.5, 0.5, 0], ["In", "1d", 0.5, 0.5, 0.5]], "relaxed_in": "r²SCAN", "before_relaxation": {"source": "a calculated one from the Alexandria database", "space_group": "P4/mmm", "cell": {"a": 3.153, "c": 7.924}, "sites": [["Hf", "2g", 0, 0, 0.2105], ["Ru", "1c", 0.5, 0.5, 0], ["In", "1d", 0.5, 0.5, 0.5]]}}, "notes_on_the_results": {"notes": ["No lower state came from starting with parallel or opposed spins. The first, coarse run had moments, which died in the relaxation."]}, "run_times": {"relaxation_and_ground_state": ["The learned potential PET-MAD, first guess at the structure, which DFT may not use (4 atoms): 10 s on 4 vCPUs (AMD EPYC).", "r²SCAN single point, 11 runs: from 6 s (4 atoms, 384 k-points, light settings) to 27 s (8 atoms, 256 k-points, spin-polarised, light settings) on 4 vCPUs (Intel Xeon), summing to 2.7 min.", "r²SCAN relaxation, 2 runs (4 atoms, 486 k-points, spin-polarised, 5 steps): 19 to 22 s each on 4 vCPUs (Intel Xeon).", "r²SCAN relaxation (4 atoms, 2,700 k-points, 5 steps): 11 s on 16 vCPUs (AMD EPYC).", "r²SCAN single point with band energies (4 atoms, 588 k-points, bands at 270 k-points): 12 s on 4 vCPUs (Intel Xeon).", "r²SCAN single point with density of states (4 atoms, 2,000 k-points): 19 s on 4 vCPUs (Intel Xeon).", "r²SCAN+SOC single point with density of states (4 atoms, 2,000 k-points): 15 s on 16 vCPUs (AMD EPYC).", "Together these used 23 vCPU-minutes."]}}